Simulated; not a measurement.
{"formula": "TlBaTeBr", "space_group": "R-3m", "property": "relaxed structure and formation energy", "method": {"name": "r²SCAN+rVV10", "program": "our DFT code"}, "notes": ["A learned potential took the relaxation's first steps, and DFT finished it. No distortion of lower symmetry was looked for, except any that an order of spins or orbitals brings, so the crystal may be unstable against one.", "The values with spin–orbit coupling rest on a further run, with no atom moved. All the others leave it out. In our tests on six compounds, our DFT code and VASP differed by 0.01 eV per atom on average in the coupling's effect on the formation energy.", "The hull is built from a list of measured and predicted phases of these elements, in the same method. Most of those were relaxed by a learned potential and then loosely by DFT, which in a few left the potential's cell as it was.", "Without spin–orbit coupling, which lowers free atoms of Tl, Pb, Bi and Po, the cohesive energy is too high.", "Our list of phases has no other structure of this formula, so none was compared.", "Without spin–orbit coupling, the gap in r²SCAN+rVV10 of a halide of Tl or Pb is typically about 10% too narrow.", "With spin–orbit coupling a gap in r²SCAN+rVV10 is usually too narrow, so it needn't be nearer the real one than the gap without."], "values": {"formation_energy_eV_per_atom": -1.545, "energy_above_hull_meV_per_atom": 70, "cohesive_energy_eV_per_atom": 3.69, "band_gap_eV": 1.99, "gap_is_direct": false, "least_direct_gap_eV": 2.08, "density_g_per_cm3": 5.73, "volume_Å3_per_atom": 39.78, "magnetic_order": "none", "formation_energy_with_spin_orbit_eV_per_atom": -1.516, "band_gap_with_spin_orbit_eV": 1.71, "least_direct_gap_with_spin_orbit_eV": 1.73, "dimensions_of_bonding": 3, "is_polar": false, "nearest_neighbours_Å": {"Ba–Br": 3.2, "Tl–Te": 3.33}, "neighbours": {"Tl": "3 Te at 3.33 Å and 3 Tl at 3.78 Å", "Ba": "4 Br (3 at 3.20 and 1 at 3.53 Å) and 3 Te at 3.52 Å", "Te": "3 Tl at 3.33 Å and 3 Ba at 3.52 Å", "Br": "4 Ba (3 at 3.20 and 1 at 3.53 Å)"}, "lowest_mixture_of_other_formulas": [{"formula": "BaBr2", "space_group": "Pnma", "share_of_atoms": 0.375, "formation_energy_eV_per_atom": -2.556, "structure_is_from": "the Materials Project"}, {"formula": "Tl2Te", "space_group": "C2/c", "share_of_atoms": 0.375, "formation_energy_eV_per_atom": -0.342, "structure_is_from": "the Materials Project"}, {"formula": "BaTe", "space_group": "Fm-3m", "share_of_atoms": 0.25, "formation_energy_eV_per_atom": -2.114, "structure_is_from": "the Materials Project"}], "energy_above_that_mixture_meV_per_atom": 70}, "structure": {"cell": {"a": 5.032, "c": 43.549}, "sites": [["Tl", "6c", 0, 0, 0.1944], ["Ba", "6c", 0, 0, 0.3893], ["Te", "6c", 0, 0, 0.1017], ["Br", "6c", 0, 0, 0.3081]], "relaxed_in": "r²SCAN+rVV10", "before_relaxation": {"source": "a calculated one from the Alexandria database", "space_group": "R-3m", "cell": {"a": 5.101, "c": 44.87}, "sites": [["Tl", "6c", 0, 0, 0.196], ["Ba", "6c", 0, 0, 0.3898], ["Te", "6c", 0, 0, 0.1015], ["Br", "6c", 0, 0, 0.3073]]}}, "notes_on_the_results": {"notes": ["Through its 3 Te, Tl shares edges with 3 Ba, and corners with 6 Tl (Tl–Te–Tl 98°) and 3 Ba. Through its 3 Te and 4 Br, Ba shares edges with 3 Tl and 9 Ba, and corners with 3 Tl.", "The formation energy is relative to hcp Tl, bcc Ba, trigonal Te and solid Br₂.", "No moments survive from a start with parallel spins.", "The band gap is indirect, from the zone-boundary point k = (0, 0, 1.5) to the zone-boundary point k = (0, 0.5, 1). The least direct gap lies at the zone-boundary point k = (0, 0, 1.5). Here k is in the reciprocal axes of the conventional cell."], "on_the_method": {"known_error": "On compounds with a large volume per atom in our tests, it missed measured formation enthalpies by 0.06 eV per atom and volumes by 1.7% on average. Its competing phases and elements may have used any of our builds. Put on one zero, their energies agreed within 0.13 meV per atom in nine of ten, but about one magnetic run in fifty ended in another state."}}, "run_times": {"relaxation_and_ground_state": ["The learned potential PET-MAD, first guess at the structure, which DFT may not use (8 atoms): 10 s on 4 vCPUs (AMD EPYC).", "Our DFT code, r²SCAN+rVV10 single point, 2 runs (8 atoms): 7 s (25 k-points) and 17 s (49 k-points, spin-polarised) on 4 vCPUs (Intel Xeon).", "Our DFT code, r²SCAN+rVV10 relaxation (8 atoms, 49 k-points, 8 steps): 35 s on 4 vCPUs (Intel Xeon).", "Our DFT code, r²SCAN+rVV10 relaxation (8 atoms, 128 k-points, 2 steps): 7 s on 16 vCPUs (Intel Xeon).", "Our DFT code, r²SCAN+rVV10 single point with band energies, 2 runs (8 atoms, 49 k-points): 19 s (bands at 19 k-points) and 22 s (bands at 39 k-points) on 4 vCPUs (Intel Xeon).", "Our DFT code, r²SCAN+rVV10 single point with band energies (8 atoms, 49 k-points, bands at 64 k-points): 10 s on 16 vCPUs (Intel Xeon).", "Our DFT code, r²SCAN+rVV10+SOC single point with band energies, 2 runs (8 atoms, 25 k-points): 5 s (bands at 7 k-points) and 10 s (with a search for the band edges over many further k-points) on 16 vCPUs (Intel Xeon).", "Together these used 16 vCPU-minutes."]}}